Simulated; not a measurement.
{"formula": "Na3BiO(OH)4·2H2O", "space_group": "P-1", "property": "relaxed structure and formation energy", "method": {"name": "r²SCAN+rVV10", "program": "dft", "known_error": "On layered crystals in our tests, it missed measured formation enthalpies by 0.08 eV per atom and volumes by 1.9% on average. Its competing phases and elements may have used one too. Put on one zero, their energies agreed within 0.13 meV per atom in nine of ten, but about one magnetic run in fifty ended in another state."}, "notes": ["The values with spin–orbit coupling rest on a further run, with no atom moved. All the others leave it out. In our tests on four compounds of Pb, formation energies lay 0.12 eV per atom below measured enthalpies on average without the coupling, and 0.03 below with it.", "The hull is built from a list of measured and predicted phases of these elements, in the same method. Most of those were relaxed by a learned potential and then loosely by DFT, which in a few left the potential's cell as it was.", "Without spin–orbit coupling, which lowers free atoms of Tl, Pb, Bi and Po, the cohesive energy is too high.", "The formation energy leaves out zero-point energy, which matters with so much hydrogen.", "A label such as Na1 counts that element's sites, in the structure's order.", "The formation energy is relative to bcc Na, rhombohedral Bi, O₂ molecules and H₂ molecules.", "Our list of phases has no other structure of this formula, so none was compared.", "Without spin–orbit coupling, a wide gap in r²SCAN+rVV10 of an oxide of Bi is typically within about 10% of the measured edge of absorption.", "With spin–orbit coupling a gap in r²SCAN+rVV10 is usually too narrow, so it needn't be nearer the real one than the gap without."], "values": {"formation_energy_eV_per_atom": -1.332, "energy_above_hull_meV_per_atom": 0, "cohesive_energy_eV_per_atom": 3.68, "band_gap_eV": 4.57, "gap_is_direct": false, "least_direct_gap_eV": 4.65, "density_g_per_cm3": 3.66, "volume_Å3_per_atom": 9.49, "magnetic_order": "none", "formation_energy_with_spin_orbit_eV_per_atom": -1.311, "band_gap_with_spin_orbit_eV": 4.24, "least_direct_gap_with_spin_orbit_eV": 4.32, "dimensions_of_bonding": 2, "is_polar": false, "nearest_neighbours_Å": {"O–H": 0.97, "Bi–O": 2.08, "Na–O": 2.27}, "neighbours": {"Na1, Na2 and Na3": "6 O at 2.27 to 2.48 Å [NaO₆ octahedron, angles 74 to 99°]", "Bi": "5 O at 2.08 to 2.38 Å", "O1, O3 and O6": "1 H at 0.97 Å, 4 Na at 2.27 to 2.48 Å and 1 Bi at 2.36 to 2.38 Å", "O2 and O5": "2 H at 0.98 to 1.01 Å (107 to 111° apart) and 1 Na at 2.34 to 2.38 Å", "O4": "1 H at 0.97 Å and 1 Na at 2.37 Å", "O7": "2 Bi at 2.08 and 2.29 Å and 3 Na (1 at 2.32 and 2 at 2.43 Å)", "H1 and H5": "1 O at 1.01 Å, facing 1 O at 1.58 to 1.65 Å (O–H···O 166 to 169°)", "H2 and H7": "1 O at 0.97 Å, facing 1 O at 2.31 to 2.34 Å (O–H···O 133 to 142°)", "H3": "1 O at 0.97 Å, facing 1 O at 2.55 Å (O–H···O 112°)", "H4 and H6": "1 O at 0.98 to 0.99 Å, facing 1 O at 1.80 to 1.84 Å (O–H···O 171 to 175°)", "H8": "1 O at 0.97 Å, facing 1 O at 2.12 Å (O–H···O 167°)"}, "shortest_distances_of_other_pairs_Å": {"Na–Na": 3.05, "Na–Bi": 3.28, "Bi–Bi": 3.45}, "lowest_mixture_of_other_formulas": [{"formula": "NaOH·H2O", "space_group": "P-1", "share_of_atoms": 0.842, "formation_energy_eV_per_atom": -1.3, "structure_is_by_analogy": true}, {"formula": "Bi2O3", "space_group": "P2_1/c", "share_of_atoms": 0.088, "formation_energy_eV_per_atom": -1.346, "structure_is_from": "the Materials Project"}, {"formula": "NaBiO2", "space_group": "C2/c", "share_of_atoms": 0.07, "formation_energy_eV_per_atom": -1.524, "structure_is_from": "the Materials Project"}], "energy_above_that_mixture_meV_per_atom": -13}, "measured": ["Measured: volume 10.13 Å³/atom (diffraction)."], "structure": {"cell": {"a": 6.748, "b": 7.412, "c": 8.024, "alpha": 89.28, "beta": 92.54, "gamma": 64.21}, "sites": [["Na", "2i", 0.0502, 0.1243, 0.3705], ["Na", "2i", 0.2069, 0.3846, 0.633], ["Na", "2i", 0.3075, 0.6384, 0.3584], ["Bi", "2i", 0.4643, 0.8891, 0.6796], ["O", "2i", 0.0886, 0.1228, 0.6565], ["O", "2i", 0.1297, 0.1111, 0.084], ["O", "2i", 0.1808, 0.3794, 0.3502], ["O", "2i", 0.255, 0.701, 0.0655], ["O", "2i", 0.2569, 0.3805, 0.924], ["O", "2i", 0.3305, 0.6419, 0.6597], ["O", "2i", 0.431, 0.8774, 0.4218], ["H", "2i", 0.027, 0.8236, 0.9642], ["H", "2i", 0.0491, 0.1481, 0.7712], ["H", "2i", 0.1273, 0.4127, 0.2351], ["H", "2i", 0.1825, 0.9645, 0.0751], ["H", "2i", 0.2482, 0.496, 0.9931], ["H", "2i", 0.2218, 0.2873, 0.9894], ["H", "2i", 0.3224, 0.618, 0.7776], ["H", "2i", 0.404, 0.6838, 0.0514]], "relaxed_in": "r²SCAN+rVV10", "before_relaxation": {"source": "a calculated one from the Materials Project", "space_group": "P-1", "cell": {"a": 6.921, "b": 7.524, "c": 8.458, "alpha": 85.44, "beta": 89.32, "gamma": 64.49}, "sites": [["Na", "2i", 0.0531, 0.1334, 0.3638], ["Na", "2i", 0.2023, 0.3759, 0.6246], ["Na", "2i", 0.311, 0.648, 0.3596], ["Bi", "2i", 0.4565, 0.8787, 0.6718], ["O", "2i", 0.0911, 0.1124, 0.6488], ["O", "2i", 0.1408, 0.1067, 0.0868], ["O", "2i", 0.1855, 0.3848, 0.3496], ["O", "2i", 0.2123, 0.7085, 0.078], ["O", "2i", 0.2549, 0.3557, 0.9096], ["O", "2i", 0.3302, 0.63, 0.6555], ["O", "2i", 0.4343, 0.8807, 0.4233], ["H", "2i", 0.0079, 0.8236, 0.9699], ["H", "2i", 0.0396, 0.1461, 0.7562], ["H", "2i", 0.151, 0.4436, 0.24], ["H", "2i", 0.184, 0.9625, 0.0814], ["H", "2i", 0.2198, 0.4649, 0.9786], ["H", "2i", 0.233, 0.2484, 0.9747], ["H", "2i", 0.3245, 0.5843, 0.7666], ["H", "2i", 0.3527, 0.6888, 0.0391]]}}, "notes_on_the_results": {"notes": ["DFT reaches this structure both by itself and after a learned potential has taken the relaxation's first steps. No distortion of lower symmetry was looked for, except any that an order of spins or orbitals brings, so the crystal may be unstable against one.", "Through its 6 O, Na1 shares edges with 5 Na and 3 Bi, and corners with 4 Na (Na–O–Na 159 to 175°). Through their 6 O, Na2 and Na3 each share edges with 6 Na and 2 Bi, and corners with 2 Na (Na–O–Na 159 to 175°) and 2 Bi. Through its 5 O, Bi shares edges with 7 Na and 1 Bi, and corners with 4 Na.", "The strongest bonds, judged by their lengths, form layers, and the shortest contact between those is O–H at 1.58 Å. Between atoms other than H it is O–O at 2.58 Å.", "No moments survive from a start with parallel spins.", "The band gap is indirect, from the zone-boundary point k = (0.5, 0.5, 0) to a point near k = (0.04, 0.4, 0.29). The least direct gap lies at a point near k = (0.06, 0.43, 0.26). Here k is in the reciprocal axes of the conventional cell."]}, "run_times": {"relaxation_and_ground_state": ["The learned potential PET-MAD, first guess at the structure, which DFT may not use (38 atoms): 25 s on 4 vCPUs (AMD EPYC).", "r²SCAN+rVV10 single point, 3 runs (38 atoms): from 6 s (3×3×3 k-mesh) to 11 s (24 k-points, spin-polarised) on 16 vCPUs (AMD EPYC), summing to 27 s.", "r²SCAN+rVV10 relaxation, 4 runs (38 atoms): from 13 s (18 k-points, 9 steps) to 21 s (120 k-points, 2 steps) on 16 vCPUs (AMD EPYC), summing to 68 s.", "r²SCAN+rVV10 single point with band energies, 3 runs (38 atoms, 36 k-points): from 8 s (bands at 15 k-points) to 18 s (bands at 132 k-points) on 16 vCPUs (AMD EPYC), summing to 41 s.", "r²SCAN+rVV10+SOC single point with band energies, 2 runs (38 atoms, 3×3×3 k-mesh): 18 s (bands at 15 k-points) and 21 s (with a search for the band edges over many further k-points) on 16 vCPUs (AMD EPYC).", "Together these used 48 vCPU-minutes."]}}